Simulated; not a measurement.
{"material": "amorphous As₃₃Ag₁₇S₅₀", "family": "infrared chalcogenide glasses", "design": {"base": "S", "second": "Ag", "second_percent": 17, "third": "As", "third_percent": 33, "fourth": null, "fourth_percent": 0}, "nominal_atomic_percent": {"Ag": 17.0, "As": 33.0, "S": 50.0}, "method": "One cell of this glass, which learned potentials quenched from the melt and DFT then relaxed. One cell's values scatter about the glass's. The melts were cooled under a load, which was chosen to bring six trial glasses near their measured densities. So fast a quench leaves more disorder than a real glass has, and the composition may really crystallise or unmix. VASP then calculated the cells in r²SCAN+rVV10 at one k-point, without spin. A cell counts as relaxed if no force is over 0.15 eV/Å. A learned potential proposes how the ions follow a strain or a field, and directions in which it slides are pinned. That can leave one cell's modulus a fifth too high. The moduli are Voigt's averages, an upper bound. Neighbours are counted within 0.4 Å of the sum of their covalent radii but not across four-membered rings, and their means are over the atoms. The mean bond length averages each kind of bond's median. The formation energy is from the elements' crystals and molecules, whose runs had their own cutoff and k-meshes, with no correction. The electrons' responses are plain r²SCAN's. The spectrum is of independent electrons on a finer mesh, with the empty bands raised by HSE06's shift. Tauc's line is fitted where α is 100,000 to 400,000 per cm. The index is at 1550 nm, from that spectrum alone. The index leaves out the defects' absorption, below the Tauc gap or under 0.25 eV in r²SCAN. A nearly gapless cell's index can be a fifth from the others'.", "check_against_measurements": {"summary": "Against measurements on chalcogenide films and glasses, this method's mean error, and its root-mean-square error in a change, were: density 3% low and 4% (32 cases, and 1 with no value); Young's modulus 14% low and 20% (32 cases); index 7% high and 11% (18 cases); dielectric constant κ 4% high and 24% (8 cases, and 2 with no value); Tauc gap 22% low and 29% (27 cases). Over amorphous materials of all sorts, they were 1% high and 2% for 50 bond lengths, and 1% high and 13% for 53 coordination numbers. Between like materials the Tauc gap did no better than predicting no change. There were too few cases to judge dielectric constant κ. No formation energy or thermal conductivity was compared.", "properties": {"density": {"bar": "met", "least_change_taken_as_resolved": "10%"}, "Young's modulus": {"bar": "missed, with an error in a change of 20%, against a bar of 13% and 44% for predicting no change", "least_change_taken_as_resolved": "22%"}, "refractive index": {"bar": "missed, with an error in a change of 11%, against a bar of 3.5% and 22% for predicting no change", "least_change_taken_as_resolved": "13%"}, "mean bond length": {"bar": "missed, with an error in a change of 2.7% among films, against a bar of 2% and 22% for predicting no change", "least_change_taken_as_resolved": "4%"}, "mean coordination number": {"bar": "missed, with an error in a change of 13% (15% among films), against a bar of 10% and 69% for predicting no change", "least_change_taken_as_resolved": "17%"}}, "failed": {"Tauc gap, between like materials": "an error in a change of 29%, against a bar of 9% and 24% for predicting no change"}}, "atoms_in_the_cell": {"Ag": 17, "As": 33, "S": 50}, "density_g_per_cm3": 4.225, "youngs_modulus_gpa": 27.689, "mean_coordination": 3.2, "mean_bond_length_angstrom": 2.442, "formation_energy_ev_per_atom": -0.055, "static_dielectric_constant": 15.659, "refractive_index": 2.908, "tauc_gap_ev": 1.321, "bulk_modulus_gpa": 22.346, "shear_modulus_gpa": 10.703, "electronic_dielectric_constant": 8.444, "hse06_gap_between_levels_at_gamma_ev": 0.946, "failures": [], "structure_from_the_learned_potential": {"cubic_cell_side_angstrom": 13.101, "positions_angstrom": {"Ag": [[10.845, 10.08, 5.338], [6.623, 1.027, 7.015], [11.143, 11.681, 9.474], [10.552, 7.31, 2.784], [11.844, 5.485, 8.209], [5.687, 8.397, 7.299], [2.808, 0.02, 9.524], [7.446, 3.583, 5.779], [0.661, 9.646, 4.664], [4.021, 8.044, 11.061], [11.157, 5.875, 11.882], [2.012, 8.852, 2.041], [1.703, 0.7, 1.008], [12.692, 1.576, 6.852], [1.721, 3.902, 12.143], [3.52, 11.239, 7.276], [8.091, 7.202, 4.279]], "As": [[2.658, 2.032, 7.367], [5.638, 0.049, 1.957], [2.475, 12.742, 4.578], [1.62, 10.628, 11.486], [11.902, 5.541, 5.595], [2.829, 7.174, 7.836], [0.458, 6.391, 10.279], [8.643, 4.94, 0.677], [5.639, 3.978, 9.012], [4.079, 6.37, 5.205], [7.948, 7.341, 11.463], [4.627, 1.976, 11.748], [12.216, 0.636, 3.476], [4.765, 11.457, 0.287], [7.621, 11.308, 5.841], [5.458, 7.809, 1.427], [9.459, 1.975, 9.712], [10.815, 3.802, 4.156], [6.184, 10.878, 9.489], [11.727, 9.643, 0.234], [11.542, 12.694, 5.571], [0.976, 6.228, 4.438], [12.713, 1.694, 10.274], [0.248, 9.599, 8.405], [8.41, 6.426, 8.191], [9.236, 10.252, 10.627], [10.091, 1.402, 6.098], [8.362, 1.654, 2.835], [5.232, 3.372, 1.756], [10.748, 12.496, 1.829], [3.771, 5.19, 2.86], [11.273, 2.573, 0.987], [5.394, 9.753, 3.636]], "S": [[0.891, 12.43, 2.941], [12.976, 8.61, 10.439], [2.974, 2.545, 10.393], [0.314, 13.078, 9.0], [12.87, 11.453, 12.585], [0.476, 6.027, 12.424], [2.726, 6.149, 9.883], [11.291, 10.365, 2.388], [6.088, 8.418, 12.396], [8.831, 12.544, 3.007], [3.002, 12.433, 12.397], [6.164, 6.425, 5.829], [1.187, 3.638, 7.582], [0.667, 7.662, 7.25], [7.743, 11.947, 10.761], [7.813, 4.096, 8.193], [4.44, 3.986, 12.842], [3.613, 9.094, 8.633], [6.687, 7.095, 9.518], [7.111, 1.341, 0.813], [10.63, 7.319, 5.288], [0.102, 7.821, 3.133], [7.435, 5.204, 11.898], [5.153, 12.638, 8.573], [3.769, 10.778, 2.303], [1.613, 4.578, 2.963], [6.685, 6.222, 2.239], [10.105, 3.553, 12.409], [8.814, 4.668, 4.008], [5.401, 11.342, 5.264], [6.349, 2.287, 10.332], [11.287, 2.956, 8.824], [10.807, 0.549, 10.97], [8.435, 9.706, 4.56], [3.624, 8.488, 4.486], [11.703, 4.476, 2.184], [7.558, 10.066, 7.813], [4.827, 3.035, 7.031], [6.723, 1.619, 4.321], [9.623, 10.393, 12.825], [9.612, 6.975, 0.567], [10.096, 6.637, 9.589], [1.39, 11.478, 6.087], [3.506, 6.631, 1.17], [0.114, 2.211, 0.003], [3.902, 1.526, 2.116], [9.044, 0.489, 7.884], [1.91, 1.739, 5.185], [11.223, 9.855, 7.852], [2.378, 9.014, 12.694]]}}, "structure_relaxed_by_dft": {"cubic_cell_side_angstrom": 13.242, "positions_angstrom": {"Ag": [[10.916, 10.264, 5.659], [6.661, 1.038, 7.419], [11.299, 11.866, 9.536], [10.853, 7.484, 2.646], [12.076, 5.741, 8.089], [5.909, 8.471, 7.268], [2.643, 12.974, 9.611], [7.816, 3.381, 5.901], [0.71, 9.771, 4.708], [4.195, 7.971, 11.043], [11.197, 5.504, 11.841], [1.846, 8.44, 1.294], [1.774, 1.675, 1.632], [12.867, 1.447, 6.731], [1.679, 3.587, 12.557], [3.476, 11.281, 7.394], [8.401, 7.328, 4.267]], "As": [[2.651, 2.011, 7.627], [5.45, 0.161, 2.447], [2.443, 12.926, 4.725], [1.927, 11.357, 11.721], [12.094, 5.742, 5.494], [2.872, 7.144, 7.882], [0.488, 6.204, 10.317], [8.675, 5.245, 0.803], [5.637, 4.006, 9.085], [4.193, 6.352, 5.26], [8.028, 7.419, 11.514], [4.664, 1.721, 11.816], [12.387, 0.81, 3.455], [4.538, 11.701, 0.81], [7.678, 11.453, 5.898], [5.613, 8.106, 1.246], [9.487, 1.944, 9.835], [10.91, 3.938, 4.16], [6.297, 10.926, 9.574], [11.998, 9.832, 0.113], [11.384, 12.936, 5.416], [1.061, 6.39, 4.289], [12.749, 1.768, 10.237], [0.353, 9.572, 8.783], [8.533, 6.385, 8.228], [9.415, 10.449, 10.633], [10.253, 1.562, 6.29], [8.426, 1.628, 2.814], [5.29, 3.545, 1.692], [11.036, 12.798, 1.699], [3.871, 5.43, 2.66], [11.261, 2.615, 1.079], [5.206, 9.717, 3.856]], "S": [[0.922, 12.711, 3.036], [13.167, 8.374, 10.674], [2.869, 2.144, 10.601], [0.108, 0.017, 8.922], [12.952, 11.607, 12.268], [0.393, 5.738, 12.449], [2.811, 6.134, 9.958], [11.581, 10.624, 2.219], [6.25, 8.695, 12.361], [9.154, 12.715, 2.958], [2.761, 12.811, 0.112], [6.28, 6.562, 5.739], [1.096, 3.539, 7.927], [0.742, 7.812, 7.355], [7.866, 12.08, 10.816], [7.813, 4.067, 8.255], [4.273, 3.731, 12.913], [3.799, 9.026, 8.564], [6.812, 7.117, 9.552], [6.887, 1.11, 1.039], [10.909, 7.558, 5.155], [0.236, 8.05, 3.03], [7.426, 5.361, 12.136], [5.133, 12.642, 8.755], [3.502, 10.618, 2.607], [1.702, 4.797, 2.729], [6.938, 6.638, 2.172], [9.969, 3.41, 12.664], [8.886, 4.755, 4.104], [5.407, 11.367, 5.41], [6.336, 2.311, 10.406], [11.254, 3.066, 8.993], [10.89, 0.524, 11.029], [8.587, 9.891, 4.665], [3.493, 8.452, 4.726], [11.787, 4.575, 2.158], [7.672, 10.154, 7.861], [4.805, 2.99, 7.16], [7.053, 1.451, 4.533], [9.885, 10.602, 12.815], [9.916, 7.058, 0.415], [10.233, 6.513, 9.601], [1.354, 11.6, 6.185], [3.771, 6.732, 0.79], [13.135, 1.925, 0.078], [3.977, 1.979, 2.702], [9.148, 0.47, 7.985], [1.815, 1.773, 5.419], [11.471, 9.913, 8.124], [2.704, 9.5, 12.506]]}}, "run_times": ["melt and quench on the learned potential PET-MAD-S 1.6 (with VASP's single points, to correct its pressure), 6 runs (100 atoms): 2,819 to 5,525 s each on 4 vCPUs (AMD EPYC, Intel Xeon).", "r²SCAN+rVV10 relaxation in VASP, 6 runs (100 atoms): 753 to 1,787 s each on 16 vCPUs (AMD EPYC, Intel Xeon).", "r²SCAN response to a field in VASP, 2 runs (100 atoms): 3,577 to 3,908 s each on 16 vCPUs (AMD EPYC, Intel Xeon).", "r²SCAN+rVV10 force constants in VASP, 2 runs (100 atoms): 520 to 789 s each on 16 vCPUs (AMD EPYC, Intel Xeon).", "r²SCAN+rVV10 elastic constants in VASP, 6 runs (100 atoms): 619 to 1,219 s each on 16 vCPUs (AMD EPYC, Intel Xeon).", "HSE06 levels in VASP, 4 runs (100 atoms): 150 to 275 s each on 16 vCPUs (AMD EPYC).", "r²SCAN optical spectrum in VASP, 4 runs (100 atoms): 534 to 660 s each on 16 vCPUs (AMD EPYC, Intel Xeon).", "r²SCAN response to a field in VASP, with no result, 2 runs: 126 to 132 s each on 16 vCPUs (AMD EPYC)."]}